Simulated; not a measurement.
{"formula": "Sr2ScTaO6", "space_group": "P2_1/c", "property": "point defect", "of": {"defect": "interstitial H"}, "method": {"name": "HSE06 supercell at one k-point, with the atoms held where r²SCAN left them after a search in PBEsol, and corrected for its size", "program": "VASP 6.6.1, with our DFT code for the band gap and the permittivities, and pydefect 0.10.1 for the correction", "known_error": "Hydrogen's levels were 0.09 eV from measured ones on average in eight semiconductors, though in wide gaps it came out deep where a shallow state is also seen."}, "notes": ["Charges from +1 to −1 were calculated, in a supercell of 80 atoms whose images lie 11.4 Å apart. There, at one mean-value k-point, away from Γ, VASP relaxed eleven defect structures with PBEsol, and then, with r²SCAN, the best at each charge that the defect held. A relaxation stops, often at its first step in the second functional, once it is predicted to gain under 4 meV more in the first or 8 meV in the second, and that gain is counted. One that runs out of steps may have up to 50 meV left. The size correction (after Kumagai and Oba) uses a static permittivity of 30 to 36 by axis.", "Only its likeliest places were calculated, so a lower one may have been missed. Only the nearest neighbours are listed, so longer bonds may be left out.", "In such a compound of Ta, HSE06's gap may be too wide as well as too narrow, and the levels' depths err with it.", "The remaining notes are on the crystal's structure and ground state.", "In a wide-gap oxide of Ti, V, Nb, Ta, Mo or W, the gap in r²SCAN is typically 0 to 15% below the measured edge of absorption, by our tests."], "values": {"host_band_gap_eV": 5.09, "stable_charges": [1, -1], "transition_levels": [{"charges": "+1/-1", "above_valence_band_eV": 4.22, "below_conduction_band_eV": 0.88}]}, "structure": {"cell": {"a": 5.703, "b": 5.704, "c": 9.862, "beta": 125.28}, "sites": [["Sr", "4e", 0.2539, 0.0201, 0.7499], ["Sc", "2a", 0, 0, 0], ["Ta", "2d", 0.5, 0, 0.5], ["O", "4e", 0.197, 0.0098, 0.2569], ["O", "4e", 0.2619, 0.7173, 0.0309], ["O", "4e", 0.3153, 0.2299, 0.0316]], "relaxed_in": "r²SCAN", "starting_structure": "a calculated one from the Materials Project"}, "ground_state": {"method": "r²SCAN", "program": "our DFT code", "energy_above_hull_meV_per_atom": 0, "magnetic_order": "none"}, "notes_on_the_results": {"notes": ["VASP then ran HSE06 on three of the defect's structures and on the perfect cell, with the atoms held. Those are the states that were stable in r²SCAN or might become so, and the hybrid hasn't tested any other charge. The valence-band top is the perfect cell's highest level, moved by r²SCAN's step from its k-point to the true top, and the gap of 5.1 eV is HSE06's by our DFT code. These values leave out spin–orbit coupling, which narrows the ground state's gap by 0.06 eV.", "As the Fermi level rises through the gap, the defect's charge goes from +1 to −1. (+1/−1) lies 4.22 eV above the valence-band top and 0.88 eV below the conduction-band bottom. It takes more than one electron at once (negative U), and there the charge 0 lies 0.87 eV higher by a hydrogen-like estimate.", "Counting from the valence-band top, the study from r²SCAN's energies, in the same gap, has (+1/−1) at 4.12 eV.", "At a charge of +1, it has 1 O at 0.99 Å. At a charge of −1, it has 1 Ta at 1.83 Å, 2 O at 2.09 to 2.13 Å and 2 Sr at 2.31 to 2.34 Å."]}, "run_times": {"this_property": ["Our DFT code, r²SCAN single point (20 atoms, 36 k-points): 6 s on 4 vCPUs (Intel Xeon 6975P-C).", "Our DFT code, HSE06 single point with band energies (20 atoms, 24 k-points, bands at 3 k-points): 56 s on 16 vCPUs (AMD EPYC).", "Our DFT code, r²SCAN single point with band energies (20 atoms, 80 k-points, bands at 4 k-points): 27 s on 4 vCPUs (Intel Xeon).", "Our DFT code, r²SCAN DFPT Γ-point phonons, permittivity and Born charges with their ground state (20 atoms, 36 k-points, further k-points of its own for the field's response): 39 s on 16 vCPUs (AMD EPYC).", "pydefect, finite-size charge corrections, 20 runs: 2 to 4 s each on 4 vCPUs (Intel Xeon), summing to 50 s.", "Its runs, timed or not, include those on the perfect crystal, and the semilocal search for the defect's structures."]}}